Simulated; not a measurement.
{"formula": "MgCrO3", "space_group": "P-1", "property": "dielectric response", "method": {"name": "r²SCAN+U (U = 1 eV on Cr) finite displacements for the vibrations and the Born charges, by forces and Berry phases, and HSE06 perturbation theory for the electronic permittivity, at 0 K, in its magnetic order", "program": "dft", "known_error": "In our tests of this method on magnetic insulators in which HSE06 gave a value, most of them with a U, the electronic permittivity was typically 5% from the measured one (12 crystals, whose mean errors reached 10%), and the static one typically 7% (15, many measured at room temperature, whose mean errors reached 21%)."}, "notes": ["Perturbation theory here doesn't take r²SCAN with spin, so the electronic permittivity is HSE06's, on the same structure.", "The indices and the reflectance, at normal incidence, hold well below the gap and above the vibrations, and the polarisability is by Clausius and Mossotti's relation. A single permittivity is a mean over directions, and the single index and the reflectance follow from the mean electronic permittivity. The principal indices are listed lowest first, and the birefringence is their spread.", "Tensors have x along a and y in the plane of a and b, and a Born tensor is that of the atom at its site's listed position, with a row for each direction of the field. An element's sites are numbered in the structure's order.", "The listed frequencies are harmonic, at Γ and transverse, with each degenerate set given once. Stability away from Γ wasn't calculated.", "The remaining notes are on the crystal's structure and ground state.", "r²SCAN+U can choose the wrong magnetic order, or give one to a crystal that really has none.", "With a U, an order of the d orbitals can distort a crystal far more than it really does."], "caution": "Some of these results are doubtful; see the notes after them.", "values": {"static_permittivity": 15.3, "electronic_permittivity": 4.87, "ionic_permittivity": 10.4, "refractive_index": 2.21, "principal_refractive_indices": [1.963, 2.301, 2.336], "birefringence": 0.373, "reflectance_below_the_gap": 0.142, "electronic_polarisability_Å3_per_formula_unit": 6.6, "static_permittivity_tensor": [[17.3, -0.4, -2.8], [-0.4, 15.3, -2.9], [-2.8, -2.9, 13.2]], "electronic_permittivity_tensor": [[5.32, -0.16, -0.37], [-0.16, 5.24, -0.32], [-0.37, -0.32, 4.04]], "born_charges_e": [{"site": "Mg", "mean": 2.43, "tensor": [[2.18, -0.23, -0.24], [-0.06, 2.21, -0.31], [0.02, -0.01, 2.91]]}, {"site": "Cr", "mean": 4.28, "tensor": [[5.37, -0.16, -0.46], [-0.2, 4.78, -0.35], [-0.64, -0.28, 2.69]]}, {"site": "O1", "mean": -2.3, "tensor": [[-3.23, 0.57, 0.57], [0.8, -1.87, 0.19], [0.56, 0.27, -1.79]]}, {"site": "O2", "mean": -2.24, "tensor": [[-1.74, 0.18, -0.5], [0.28, -3.23, 0.66], [-0.46, 0.49, -1.76]]}, {"site": "O3", "mean": -2.17, "tensor": [[-2.58, -0.37, 0.62], [-0.82, -1.88, -0.18], [0.51, -0.46, -2.05]]}], "infrared_active_frequencies_cm-1": [264, 293, 310, 340, 382, 421, 456, 478, 530, 541, 591, 671], "permittivity_that_each_adds": [1.55, 1.09, 0.28, 1.81, 1.02, 0.62, 1.41, 0.73, 1.08, 0.33, 0.39, 0.1], "other_optical_frequencies_cm-1": [230, 236, 314, 321, 332, 347, 370, 410, 439, 491, 499, 524, 612, 663, 702], "highest_polar_longitudinal_frequency_cm-1": 805}, "structure": {"cell": {"a": 4.911, "b": 4.977, "c": 5.337, "alpha": 92.37, "beta": 115.64, "gamma": 118.55}, "sites": [["Mg", "2i", 0.2089, 0.3492, 0.0739], ["Cr", "2i", 0.1962, 0.836, 0.5403], ["O", "2i", 0.0171, 0.9573, 0.7344], ["O", "2i", 0.2886, 0.5684, 0.7279], ["O", "2i", 0.3152, 0.7783, 0.2581]], "relaxed_in": "r²SCAN+U (U = 1 eV on Cr)", "starting_structure": "a calculated one from the Alexandria database"}, "ground_state": {"method": "r²SCAN+U", "program": "dft", "energy_above_hull_meV_per_atom": 68, "magnetic_order": "ferromagnetic", "kind_of_order_is_decided_in_this_method": false}, "notes_on_the_results": {"notes": ["Of the 10.4 that the ions add to the mean permittivity, 1.81 comes from the vibration at 340 cm⁻¹ (kinetic energy 74% O and 21% Mg), 1.55 from that at 264 cm⁻¹ (55% Mg, 33% O and 12% Cr) and 1.41 from that at 456 cm⁻¹ (81% O and 12% Cr). The polar vibrations' mean frequency, weighted by what each adds and taken over inverse squares, is 360 cm⁻¹.", "The lowest optical vibration's kinetic energy is 72% Cr, 15% Mg and 13% O, and the highest one's 98% O.", "Where the gap without exact exchange is narrow or closed, as it is here, HSE06's electronic permittivity can be far off.", "The structure's symmetry forbids piezoelectricity.", "For comparison, the crystal was relaxed again and calculated wholly in PBEsol, with a U of 2.8 eV on Cr. Its volume there is 0.1% larger. Its gap on the k-mesh is then 0.52 eV. That gives a mean electronic permittivity of 6.93 and a static one of 17.7, with the lowest vibration at 222 cm⁻¹. That relaxation, and any run in PBEsol with phonons or Berry phases, count in this record's times, but not in its values.", "The remaining notes are on the crystal's structure and ground state.", "The crystal's relaxation began in space group R-3 with 10 atoms in the primitive cell, and didn't keep that symmetry.", "Learned potentials relaxed some other structures of this formula and put them higher, and DFT didn't calculate them, so one may still be lower.", "The magnetic order is undecided, since the lowest states are too close to rank with confidence.", "In our tests on oxides of tetravalent or pentavalent Cr, so narrow a gap in r²SCAN with a U was typically a quarter of HSE06's. So it may be several times too narrow, though the only one that we could set against measurement was too wide."]}, "run_times": {"this_property": ["r²SCAN+U finite-difference Γ-point phonons with their ground state (10 atoms, 448 k-points, spin-polarised): 10 min on 16 vCPUs (Intel Xeon).", "r²SCAN+U single point with Berry-phase polarisation, 31 runs (10 atoms, 448 k-points, spin-polarised): 9 to 61 s each on 16 vCPUs, summing to 16 min.", "HSE06 single point (10 atoms, 100 k-points, spin-polarised): 2.0 min on 16 vCPUs (Intel Xeon).", "HSE06 DFPT permittivity and Born charges with their ground state (10 atoms, 100 k-points, further k-points of its own for the field's response, spin-polarised): 5.1 min on 16 vCPUs (Intel Xeon).", "PBEsol+U single point, 4 runs (10 atoms, spin-polarised): from 8 s (60 k-points, light settings) to 21 s (120 k-points) on 4 vCPUs (Intel Xeon), summing to 58 s.", "PBEsol+U single point, 2 runs (10 atoms, spin-polarised): 17 s (480 k-points) and 23 s (448 k-points) on 16 vCPUs (Intel Xeon).", "PBEsol+U search for the lowest filling of the orbitals, 2 runs (10 atoms, 3×3×3 k-mesh, spin-polarised, light settings): 6 to 30 s each on 4 vCPUs (Intel Xeon).", "PBEsol+U relaxation (10 atoms, 210 k-points, spin-polarised, 8 steps): 17 s on 16 vCPUs (Intel Xeon).", "PBEsol+U single point with band energies, 3 runs (10 atoms, 448 k-points, spin-polarised): from 13 s (bands at 52 k-points) to 24 s (bands at 655 k-points) on 16 vCPUs (Intel Xeon), summing to 57 s.", "PBEsol+U DFPT Γ-point phonons, permittivity and Born charges with their ground state (10 atoms, 448 k-points, further k-points of its own for the field's response, spin-polarised): 2.6 min on 16 vCPUs (Intel Xeon).", "Together these used 10 vCPU-hours."]}}